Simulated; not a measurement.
{"formula": "BaCu8Mg2V6O26", "space_group": "Pm", "property": "band gap", "method": {"name": "HSE06, without phonons or spin–orbit coupling", "program": "dft", "known_error": "In our tests on nine magnetic oxides of copper, HSE06's gap was always wider than the measured one, by 1.4 eV on average."}, "notes": ["Excitations within a partly filled d shell can absorb light far below this gap.", "Coordinates of k are in the reciprocal axes of the conventional cell.", "The remaining notes are on the crystal's structure and ground state.", "r²SCAN can choose the wrong magnetic order, or give one to a crystal that really has none."], "values": {"band_gap_eV": 3.02, "gap_type": "direct", "valence_top_at": "zone-boundary point k = (0, 0, 0.5)", "conduction_bottom_at": "zone-boundary point k = (0, 0, 0.5)", "least_direct_gap_eV": 3.02, "sizes_of_the_largest_moments_within_atomic_spheres_μB": {"Cu": 0.75, "O": 0.17}}, "structure": {"cell": {"a": 8.303, "b": 5.972, "c": 10.744, "beta": 98.36}, "sites": [["Ba", "1a", -0.003, 0, -0.0006], ["Cu", "1a", 0.0936, 0, 0.692], ["Cu", "1a", 0.3429, 0, 0.5284], ["Cu", "1b", 0.6324, 0.5, 0.6468], ["Cu", "1b", 0.8796, 0.5, 0.4739], ["Cu", "2c", 0.3796, 0.2474, 0.8204], ["Cu", "2c", 0.5934, 0.2534, 0.3559], ["Mg", "1a", 0.2945, 0, 0.2395], ["Mg", "1b", 0.6808, 0.5, 0.9527], ["V", "1a", 0.6099, 0, 0.0841], ["V", "1a", 0.6674, 0, 0.7136], ["V", "1a", 0.9581, 0, 0.376], ["V", "1b", 0.0146, 0.5, 0.7977], ["V", "1b", 0.3039, 0.5, 0.4623], ["V", "1b", 0.3501, 0.5, 0.092], ["O", "1a", 0.0564, 0, 0.2513], ["O", "1a", 0.1055, 0, 0.5111], ["O", "1a", 0.3288, 0, 0.7064], ["O", "1a", 0.4475, 0, 0.9723], ["O", "1a", 0.5431, 0, 0.2428], ["O", "1a", 0.5761, 0, 0.5608], ["O", "1a", 0.8695, 0, 0.7166], ["O", "1b", 0.1069, 0.5, 0.4707], ["O", "1b", 0.3999, 0.5, 0.6152], ["O", "1b", 0.4273, 0.5, 0.9349], ["O", "1b", 0.5143, 0.5, 0.201], ["O", "1b", 0.6453, 0.5, 0.4691], ["O", "1b", 0.8711, 0.5, 0.6631], ["O", "1b", 0.9134, 0.5, 0.9202], ["O", "2c", 0.1391, 0.2655, 0.8131], ["O", "2c", 0.2447, 0.2634, 0.1115], ["O", "2c", 0.3569, 0.2493, 0.3885], ["O", "2c", 0.616, 0.2487, 0.7884], ["O", "2c", 0.7256, 0.2228, 0.0599], ["O", "2c", 0.8297, 0.2258, 0.3695]], "relaxed_in": "r²SCAN", "starting_structure": "a calculated one from the Materials Project"}, "ground_state": {"method": "r²SCAN", "program": "dft", "energy_above_hull_meV_per_atom": 19, "band_gap_eV": 0.82, "magnetic_order": "ferrimagnetic"}, "notes_on_the_results": {"notes": ["Both edges belong to the spin of the negative moments.", "The conduction bands are as low at the zone-boundary point k = (0.5, 0, −0.5), to within 0.01 eV.", "The remaining notes are on the crystal's structure and ground state.", "Its opposed Cu moments are equal, as in an antiferromagnet, and it counts as ferrimagnetic only because no symmetry relates their sites."]}, "run_times": {"this_property": ["HSE06 single point with band energies (43 atoms, 18 k-points, bands at 6 k-points, spin-polarised): 3.3 min on 32 vCPUs (Intel Xeon)."]}}